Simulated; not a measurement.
{"film": "amorphous In–Ga–Zn oxide (In:Ga:Zn = 2:1:1)", "defect": "one added H", "method": "Plane-wave PAW DFT in VASP 6.6.1, with the potentials In_d, Ga_d_GW, Zn, O and H, at 450 eV, in a periodic amorphous cell of about 72 metal atoms, made self-consistent at the one k-point (¼, ¼, ¼). Each run begins with a rough one in PBEsol, which in a charged cell gives a BRMIX warning, as it starts from neutral atoms. Every run is a single point at a structure that r²SCAN relaxed in our DFT code, in a cell that a learned potential had quenched. A defect's structure is a minimum from a search about one site. It needn't be the lowest there, nor its charge the stable one. The cell has one defect for about 100 O, and a uniform background cancels any charge. Its O are matched to the perfect film's by the least movement, which also names any vacant site, and a distance from the defect is from the nearest of that site and its H. r²SCAN and LAK are meta-GGAs, and HSE06 is a screened hybrid. A shift is a core electron's binding energy, as XPS sees it, less its element's mean in the perfect cell. An initial-state shift has no hole, and is that of the depth of r²SCAN's 1s level, for the metals too. A shift with the hole comes from the cost in total energy of taking an electron from one atom's O 1s, In 3d, Ga 2p or Zn 2p shell and out of the cell, while the valence electrons relax, without spin, and the atoms and the other core electrons are held. That cost less the 1s level's depth is set against its mean over eight O, or two atoms of that metal, drawn at random from the perfect cell, and the difference is added to the initial-state shift. A defect's cell is aligned with the perfect one on the levels of the half of the atoms that lie furthest from the defect. The atoms described are any hydroxyl's O, the nearest metal to any H on metal and, where electrons are trapped, the nearby metal or pair of metals whose spheres gain most s electrons in r²SCAN. Beside an H, those must also match the metals that hold the electrons in our DFT code. If that leaves no O or no metal, the most changed one is added, which is that within 4 Å whose 1s level the defect moves most, up or down. In, Ga and Zn count as bonded to O within 2.65, 2.35 and 2.5 Å, and to H within 2.45, 2.2 and 2.25, and H to O within 1.3.", "film's_making": "The film is modelled by 8 cubic, periodic and stoichiometric cells of 171 atoms, with no surface and no hydrogen of their own. A learned potential cooled each from a melt, at 10 K/ps from 1,900 to 700 K, at no pressure. r²SCAN relaxed the cells to zero pressure, though a cube keeps a shear stress of about 1 GPa, and aged them: it put a vacancy (neutral, and +2) or a proton at each O, or a hydride beside each metal atom, relaxed, undid that and relaxed again, and kept any form that was over 0.04 eV lower with no O–O or metal–metal bond. A wider search can still find lower ones. A sputtered or ALD film isn't made so, and its structure may differ.", "known_errors": "An initial-state shift can have the wrong sign beside a defect: in our first 450 or so defects, r²SCAN's hole added 0.4 to 1.0 eV at a hydroxyl, and took 0.3 to 1.0 eV from a metal with trapped electrons, 0.2 ± 0.1 from a hydride's metal and 0.1 ± 0.2 from an O beside a vacancy. Beside a charged defect that was alone, with no free carriers, the shifts would be roughly 0.2 eV higher for each positive charge and lower for each negative one, which can be 100% of them, and that isn't added. The few drawn atoms leave the zero of the shifts with a hole unsure by about 0.04 eV, or 8% of a shift of 0.5 eV. In five defects' cells, a cutoff of 600 eV or four k-points moved r²SCAN's shifts by at most 0.01 eV, or 2% of their mean size. Between gases, such shifts were within about 5% of those of PySCF with all electrons, though each metal had only two or three gases. No larger cell was tried, and no second code has repeated a film.", "lab_check": "Against hydroxyls' measured O 1s shifts in eight crystalline hydroxides and oxyhydroxides, r²SCAN's were 14% (0.16 eV) off on average, mostly too small, which passes our bar of 25%. LAK's and HSE06's were 12% off. In amorphous InGaZnO₄, ZnGa₂O₄ and ZnAl₂O₄, seven separations of O 1s from a metal's line, less the same in that metal's own oxide, were 92% (0.23 eV) off in r²SCAN, which misses that bar, though the sources themselves scatter by 0.1 to 0.3 eV. The shifts of metal–metal bonds in GaSe and InSe had the right sign and were 33% too small, but are too few for a test. No shift at a vacancy or a hydride was checked.", "series": "XPS shifts: added H atoms in amorphous In–Ga–Zn oxide (In:Ga:Zn = 2:1:1)", "cell": {"name": "cell 3, site 80", "atoms_with_no_defect": "In36 Ga18 Zn18 O99", "side_Å": 13.0, "film's_density_g/cm³": 6.1}, "charge": "−1", "hydrogen_is": "H on metal", "atoms_within_4_Å_of_the_defect_or_described_below,_by_their_numbers_in_this_cell,_xyz_in_Å": "H 171: 0.00 0.00 0.00; In 35: 0.86 -0.01 -1.69; In 26: -0.45 -1.92 0.25; O 93: -1.34 -1.31 -1.68; O 124: 1.53 -1.98 -0.52; O 80: 2.46 1.08 -0.66; O 130: -0.77 0.04 2.66; O 106: 2.04 -0.62 1.88; O 167: -0.89 2.66 0.66; O 117: -2.87 0.44 0.26; O 77: -0.20 1.61 -2.62; Ga 50: -2.50 -0.18 1.97; O 105: -2.20 -1.93 1.28; Ga 53: -3.01 -0.61 -1.27; In 24: 2.69 1.35 1.42; In 9: -0.70 2.19 2.69; O 159: 0.69 -1.28 -3.35; In 31: 0.91 -0.65 3.64; O 158: 1.40 2.38 2.66; In 7: -2.96 2.50 0.29; In 22: 3.13 -2.20 1.04", "about_this_form": ["This form came from a search for H on metal, which usually isn't the lowest at this charge: in r²SCAN a hydroxyl beside a metal–metal bond is often lower."], "atoms": [{"line": "O 1s of atom 124", "is": "the most changed O within 4 Å", "neighbours_(and_how_many_O_each_metal_has)": "In at 2.06 Å (5 O), In at 2.13 Å (4 O), In at 2.25 Å (6 O), In at 2.38 Å (5 O)", "from_the_defect_Å": 2.56, "in_the_perfect_film": "In at 2.10 Å (5 O), In at 2.11 Å (5 O), In at 2.26 Å (6 O), In at 2.33 Å (6 O)", "moved_from_there_Å": 0.14, "initial-state_shift_in_r²SCAN_eV": 0.04, "of_which_the_change_from_the_perfect_film_eV": -0.37, "shift_with_the_hole_eV": {"r²SCAN": -0.07, "LAK": -0.08, "HSE06": -0.07}}, {"line": "In 3d of atom 35", "is": "the nearest metal to an H on metal", "neighbours": "O at 2.10, 2.15, 2.19, 2.38 and 2.56 Å; H at 1.90 Å; nearest metal In at 3.02 Å", "from_the_defect_Å": 1.9, "in_the_perfect_film": "O at 2.06, 2.14, 2.15, 2.26, 2.36 and 2.61 Å; nearest metal Ga at 3.06 Å", "moved_from_there_Å": 0.21, "initial-state_shift_in_r²SCAN_eV": 0.39, "of_which_the_change_from_the_perfect_film_eV": -0.1, "shift_with_the_hole_eV": {"r²SCAN": 0.31, "LAK": 0.28, "HSE06": 0.28}}], "other_atoms_within_4_Å": {"columns": "the atom (and its neighbours), its distance from the defect in Å, its initial-state shift in r²SCAN, and the change in that from the perfect film, in eV", "rows": ["In 26 (4 O and 1 H, was 5 O) 1.98 0.49 -0.27", "O 93 (In2Ga2) 2.52 0.04 -0.24", "O 80 (In3Ga, was In2Ga) 2.76 0.24 -0.05", "O 130 (In2Ga) 2.77 -0.19 -0.20", "O 106 (In3) 2.84 -0.56 -0.07", "O 167 (In3) 2.88 -0.61 -0.02", "O 117 (InGa2) 2.91 -0.15 0.07", "O 77 (In2Ga) 3.08 0.38 -0.06", "Ga 50 (5 O) 3.19 0.00 0.00", "O 105 (In2Ga) 3.19 -0.15 -0.10", "Ga 53 (4 O) 3.32 -0.17 -0.07", "In 24 (5 O) 3.33 -0.15 -0.01", "In 9 (6 O) 3.54 -0.64 -0.04", "O 159 (In2Ga) 3.66 -0.35 -0.03", "In 31 (5 O) 3.81 0.04 -0.09", "O 158 (In3) 3.83 -0.14 -0.04", "In 7 (6 O) 3.88 -0.25 0.02", "In 22 (6 O) 3.96 -0.27 -0.10"]}, "initial-state_shifts_in_r²SCAN_of_the_cell's_99_O": {"mean_change_from_the_perfect_film_of_the_11_within_4_Å_eV": -0.1, "greatest_eV": {"here": 0.92, "at_the_same_sites_in_the_perfect_film": 0.96}, "number_over_+0.8_eV": {"here": 1, "at_the_same_sites_in_the_perfect_film": 1}}, "rough_addition_to_the_shifts_beside_the_defect_if_it_were_alone,_with_no_background_or_free_carriers,_as_a_point_charge_in_the_film's_calculated_static_permittivity_eV": -0.19, "mean_seconds_for_one_hole_on_16_vCPUs,_with_the_last_two_starting_from_r²SCAN's_orbitals": {"the start in PBEsol": 238, "r²SCAN": 395, "LAK": 482, "HSE06": 2848}, "run_times": ["r²SCAN ground state, with core levels and field gradients, in VASP, 2 runs (171 to 172 atoms): 623 to 844 s each on 16 vCPUs (AMD EPYC, Intel Xeon).", "single points with a core hole in r²SCAN, then LAK, then HSE06, in VASP, 2 runs (172 atoms): 3,199 to 4,730 s each on 16 vCPUs (AMD EPYC).", "LAK ground state, with core levels and field gradients, in VASP (172 atoms): 792 s on 16 vCPUs (AMD EPYC).", "HSE06 ground state, with core levels and field gradients, in VASP (172 atoms): 4,286 s on 16 vCPUs (AMD EPYC)."]}